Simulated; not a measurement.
{"formula": "PbMn5Br12", "space_group": "C2/m", "property": "effective masses", "method": {"name": "r²SCAN+U+rVV10 without spin–orbit coupling or phonons, as the bare bands' conductivity masses, averaged over each edge's carriers at 300 K", "program": "The DFT code and BoltzTraP2 26.3.1"}, "notes": ["The layers lie in the ab plane.", "A carrier's mass is the harmonic mean over directions.", "The distance to the next band is the least at one k-point, among the states within 0.1 eV of the edge.", "A density-of-states mass is that of one band with both spins which would hold as many carriers.", "Spin–orbit coupling on its heavy atoms can change the masses markedly.", "The moments are held in their order, which a real crystal may have lost at 300 K. Another order, even of nearly the same energy, can halve or double a heavy mass.", "Values are capped at 50 mₑ. A heavier mass is only rough, and the interpolation's noise can make it far too light.", "The calculated cell is nearly 6 copies of a smaller one. That folds the bands, so the next band can be the same one, brought from another wavevector.", "These masses can depend strongly on the U, and with the same U two codes differed by a quarter in one of our tests. Real carriers in such a crystal may hop as small polarons, which are left out.", "The remaining notes are on the crystal's structure and ground state.", "In our tests on five chlorides and bromides, the gap in r²SCAN with a U was up to 1.5 eV too narrow.", "With spin–orbit coupling a gap in r²SCAN+U+rVV10 is usually too narrow, so it needn't be nearer the real one than the gap without.", "r²SCAN+U+rVV10 can choose the wrong magnetic order, or give one to a crystal that really has none."], "caution": "Some of these results are doubtful; see the notes after them.", "values": {"electron_mass_mₑ": 1.8, "electron_masses_by_direction_mₑ": {"along b": 1.2, "along a": 1.2, "normal to the ab plane": "over 50"}, "electron_mass_within_layers_mₑ": 1.2, "electron_density_of_states_mass_mₑ": 3.8, "effective_density_of_conduction_states_at_300_K_per_cm3": 1.8e+20, "distance_to_the_next_conduction_band_of_its_spin_eV": 0.0, "distance_to_the_conduction_bottom_of_the_other_spin_eV": 0.36, "hole_mass_mₑ": 3.2, "hole_masses_by_direction_mₑ": {"at 2° from a": 2.3, "along b": 2.3, "at 2° from the normal to the ab plane": 16}, "hole_mass_within_layers_mₑ": 2.3, "hole_density_of_states_mass_mₑ": 4.1, "effective_density_of_valence_states_at_300_K_per_cm3": 2.1e+20, "distance_to_the_next_valence_band_of_its_spin_eV": 0.01, "distance_to_the_valence_top_of_the_other_spin_eV": 0.09}, "structure": {"cell": {"a": 6.846, "b": 11.857, "c": 12.743, "beta": 100.31}, "sites": [["Pb", "2a", 0, 0, 0], ["Mn", "2d", 0, 0.5, 0.5], ["Mn", "4g", 0, 0.3333, 0], ["Mn", "4h", 0, 0.1663, 0.5], ["Br", "4i", 0.1263, 0, 0.3807], ["Br", "4i", 0.4109, 0, 0.1276], ["Br", "8j", 0.128, 0.3336, 0.3829], ["Br", "8j", 0.1417, 0.1842, 0.8724]], "relaxed_in": "r²SCAN+U+rVV10 (U = 1.7 eV on Mn)", "starting_structure": "a calculated one from the Alexandria database"}, "ground_state": {"method": "r²SCAN+U+rVV10", "program": "dft", "energy_above_hull_meV_per_atom": 19, "magnetic_order": "ferrimagnetic", "kind_of_order_is_decided_in_this_method": false}, "notes_on_the_results": {"notes": ["Electrons: 1.17 mₑ along b, 1.18 along a and 370 normal to the ab plane, with a harmonic mean of 1.76. Within the layers the mass runs from 1.17 mₑ along b to 1.18 along a, with a harmonic mean of 1.17. Their density-of-states mass, that of one band with both spins which would hold as many carriers as all their valleys do, is 3.76 mₑ. At the edge's own wavevector, the next band of its spin lies 0.46 eV higher. Among the states within 0.1 eV of the edge, that vertical distance falls to zero. The other spin's edge lies about 0.36 eV higher.", "The remaining notes are on the crystal's structure and ground state.", "The magnetic order is undecided, since the lowest states are too close to rank with confidence."], "on_the_method": {"known_error": "We have no test on magnets or on bands as narrow as its holes', whose masses depend strongly on the functional and the U, and whose real carriers often hop as small polarons."}}, "run_times": {"this_property": ["r²SCAN+U+rVV10 single point with band energies, 7 runs (18 atoms, 96 k-points, spin-polarised): from 32 s (bands at 2 k-points) to 2.5 min (bands at 248 k-points) on 16 vCPUs, summing to 10 min.", "BoltzTraP2, band interpolation and Boltzmann transport (18 atoms, 18 bands, 647 irreducible k-points): 22 s on 4 vCPUs (AMD EPYC).", "Together these used 2.7 vCPU-hours."]}}